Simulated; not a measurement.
{"material": "amorphous Si₅₆Mg₃₉Ti₅ oxide", "nominal_atomic_percent": {"Mg": 14.94, "O": 61.69, "Si": 21.46, "Ti": 1.92}, "how_its_cells_were_made": "The learned potential PET-MAD-S 1.6 cooled 6 melts of about 100 atoms (starting temperature 3300 to 4000 K) at 73 to 88 K/ps, with its pressure corrected to DFT's, to 45% of their starting temperature, and then to 300 K in a few ps. VASP, in r²SCAN+rVV10 without spin, then relaxed each glass's atoms and volume at 0 K. Springs kept the hot anions from pairing. So fast a quench leaves more disorder than a real glass has, and the composition may really crystallise or unmix.", "cell": "Number 6 of 6. One cell's values scatter about the glass's.", "atoms_in_the_cell": {"Mg": 15, "O": 61, "Si": 21, "Ti": 2}, "structure": {"method": "A learned potential's quench, last relaxed in r²SCAN+rVV10 by our DFT code.", "cubic_cell_side_angstrom": 10.67, "positions_angstrom": {"Mg": [[8.89, 6.46, 2.31], [6.49, 1.47, 9.03], [9.94, 4.91, 6.66], [7.63, 8.6, 9.96], [0.75, 6.54, 4.86], [4.06, 0.12, 2.89], [2.38, 6.43, 1.77], [7.81, 5.16, 10.05], [3.24, 1.82, 8.65], [0.57, 1.47, 2.44], [0.01, 1.42, 7.51], [7.49, 3.59, 6.98], [1.08, 0.07, 5.42], [9.07, 9.16, 7.36], [6.11, 7.37, 1.68]], "O": [[3.8, 10.41, 8.45], [4.81, 1.8, 10.08], [7.39, 6.6, 5.74], [3.73, 2.23, 6.81], [2.16, 6.02, 8.18], [2.84, 4.71, 2.37], [7.79, 7.9, 8.07], [8.31, 1.53, 5.11], [2.28, 9.65, 10.34], [7.93, 5.03, 1.36], [1.97, 2.52, 3.68], [4.39, 8.88, 4.1], [1.52, 0.66, 8.46], [7.87, 10.41, 3.08], [4.69, 8.12, 9.03], [6.45, 6.65, 10.34], [5.74, 0.71, 1.74], [0.15, 7.11, 9.48], [2.7, 9.9, 5.79], [3.75, 2.14, 1.94], [6.14, 5.01, 3.21], [10.63, 5.84, 1.35], [1.66, 8.64, 8.01], [5.23, 9.31, 6.63], [2.25, 10.42, 2.21], [10.03, 10.53, 6.43], [5.89, 4.12, 5.82], [4.46, 6.24, 4.72], [5.81, 6.13, 7.82], [9.93, 4.32, 10.06], [0.99, 8.13, 1.19], [9.3, 9.73, 9.38], [8.61, 4.1, 5.4], [1.78, 5.28, 0.01], [8.23, 5.32, 7.9], [9.88, 1.6, 9.62], [6.68, 9.1, 0.99], [4.3, 3.48, 4.17], [4.77, 0.6, 4.76], [6.39, 1.95, 7.16], [7.76, 2.96, 3.05], [4.14, 5.56, 9.77], [9.0, 7.62, 0.62], [2.2, 7.2, 3.75], [2.46, 3.48, 9.01], [4.21, 7.22, 2.16], [9.61, 6.79, 4.14], [7.37, 7.42, 3.19], [10.24, 2.84, 3.79], [8.14, 0.58, 0.57], [0.08, 6.86, 6.82], [0.95, 1.98, 5.92], [8.43, 8.88, 5.34], [7.69, 3.13, 9.41], [0.84, 4.61, 5.31], [0.07, 10.65, 0.85], [9.71, 3.15, 7.68], [6.43, 10.16, 8.92], [0.62, 3.04, 1.24], [10.58, 0.09, 3.8], [5.97, 3.34, 1.17]], "Si": [[10.51, 7.25, 0.37], [5.24, 6.62, 9.25], [5.14, 9.49, 8.26], [2.24, 9.96, 8.74], [1.02, 7.16, 8.09], [3.81, 7.37, 3.73], [7.32, 6.55, 7.35], [6.98, 4.07, 2.2], [8.71, 2.9, 4.37], [4.24, 9.85, 5.45], [5.23, 4.83, 4.54], [7.16, 10.47, 1.67], [1.45, 9.73, 1.03], [9.52, 0.23, 10.43], [0.87, 3.09, 4.81], [8.17, 7.45, 4.59], [5.06, 2.03, 0.96], [2.68, 4.98, 9.32], [9.29, 3.06, 9.22], [3.19, 3.33, 2.95], [0.46, 4.42, 0.55]], "Ti": [[5.11, 2.23, 5.89], [9.01, 10.56, 4.62]]}}, "density": {"method": "The volume that VASP's r²SCAN+rVV10 gave after the learned potential's quench.", "known_error": "It was 4% from the measured density (root mean square) in 45 oxide glasses and dense films.", "g_per_cm3": 2.77}, "thermal_conductivity": {"method": "Calculated by the harmonic theory of Allen and Feldman, in r²SCAN+rVV10 without spin, by our plane-wave PAW DFT code. That relaxed the cell's atoms again at its volume, to 0.003 eV/Å, and found its force constants by perturbation theory, at 500 eV and Γ. They were interpolated to 4×4×4 wavevectors, with the long-ranged forces of the Born charges. A mode's diffusivity sums its couplings to the others by the heat flux, and we gave that sum's delta function a Gaussian's standard deviation of 1.4 meV, which is four spacings of the lower half of the modes. The modes have Bose–Einstein statistics, and the structure is frozen at every temperature. Anharmonicity, the long free paths of sound waves, any electrons' heat and a film's interfaces are left out.", "known_error": "It usually reads low, and it failed its check on films. For about 55 bulk oxide glasses at room temperature, it gave a median 0.8 of the measured value, and 0.65 to 1.1 for eight in ten. About a quarter of those were measured as diffusivities, which we multiplied by our own heat capacities. For 19 oxide and nitride films the median was 0.8 too, but that range was 0.5 to 1.6, and it predicted the changes between one laboratory's films no better than assuming none. In–Zn and In–Ga–Zn oxides read 0.45 to 0.75, and no oxide of Hf or Zr could be checked. Other temperatures are nearly unchecked, and the cold values can be much lower still, as Si₃N₄'s was at 100 K.", "at_300_k_w_per_m_k": 1.07, "along_x_y_and_z_at_300_k_w_per_m_k": [0.987, 1.18, 1.05], "by_temperature_w_per_m_k": {"100 K": 0.506, "150 K": 0.731, "200 K": 0.886, "250 K": 0.994, "300 K": 1.07, "400 K": 1.17, "500 K": 1.24, "600 K": 1.27}}, "dielectric_response": {"method": "Perturbation theory in r²SCAN+rVV10 by our DFT code, on a shifted 2×2×2 mesh, with the ions' part from the harmonic modes at Γ. One soft mode can dominate that part in a cell.", "known_error": "These weren't themselves checked against measurements. In 356 oxide cells both constants were a median 2% above those of a method in VASP, whose static constant erred by about 25% against measured oxides. That one was 1.6 to 1.8 times too high for five of nine films with much La or Zr, and only 0.4 to 0.6 of the four highest measured constants, those of Nb₂O₅, SrTa₂O₆, LaLuO₃ and a bismuth borate.", "electronic_dielectric_constant": 2.6, "static_dielectric_constant": 6.79, "mean_born_charges_e": {"Mg": 2.08, "O": -1.72, "Si": 3.16, "Ti": 3.57}}, "run_times": ["r²SCAN+rVV10 relaxation, perturbation theory with a field and Allen–Feldman sums in our DFT code (99 atoms): 491 s on 16 vCPUs (AMD EPYC)."]}